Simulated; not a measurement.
{"material": "amorphous SiO₂/largely crystalline HfO₂ with an oxide layer of 75% Ag and 25% B", "family": "dipole layers between amorphous silica and largely crystalline hafnia", "design": {"dopant": "B", "codopant": "Ag", "share": 75}, "added_cations_1e14_per_cm2": {"Ag": 5.44, "B": 1.81}, "method": "Learned potentials made this structure. NEP89 quenched the two films, and PET-MAD relaxed them, and then, with every mass set to 25 u, melted the middle of the stack at 5000 K, held it at 3200 K for 4.5 ps, cooled it to 1400 K in 9 ps and then to 100 K, and relaxed it. r²SCAN at 500 eV (PAW, Γ point, dipole correction) then relaxed it for up to 12 steps, towards 0.12 eV/Å. Atoms tagged 0 stayed where the potentials put them, and those tagged 2 moved as one body. The undoped stacks' and crystalline oxides' values were calculated beforehand in the DFT code, with the same PAW files. A threshold shift is the vacuum step of a blank, which is the same stack with a layer of HfO₂, less this stack's.", "check_against_measurements": "This method missed its check: for six elements, differences between mean shifts were 0.32 V off, where 0.25 was allowed and predicting no change gives 0.44. That supports a large change's direction, and not its size. The other quantities are unchecked. No measured shift was compared for Ag. No measured shift was compared for B.", "limits": "There is no silicon channel, gate metal or fixed charge, and the layer was put at the interface by hand. The potentials have no explicit long-range electrostatics. PET-MAD's energies favour large dipoles more than r²SCAN's do, so it probably exaggerates differences between layers. The slab's free faces can set its gap. The melt's height is fixed by an assumed volume for each oxide, which the added thickness mostly repeats.", "note": "This is one small glass. Its step scatters from glass to glass by 0.6 to 1.2 V, depending on the layer, so only the mean of many is a prediction. A state's shares are as the DFT code divides it among the atoms, and another division would give other shares.", "zero_of_the_shifts": "The blank only adds HfO₂ to HfO₂, which should shift nothing, yet its vacuum step lies 0.26 ± 0.05 V from that of the stack with no layer, for an unknown cause. So the zero of these shifts is unsure by about that much, and those from the blank were mostly more negative than the measured ones.", "threshold_shift_of_all_cells_V": {"mean": -0.777, "standard_error": 0.094, "cells": 124, "mean_from_the_stack_with_no_layer": -0.51}, "r2SCAN": {"vacuum_step_hafnia_less_silica_eV": -1.268, "slab_gap_eV": 2.345, "highest_filled_state_shares": {"Si": 0.0, "O": 0.39, "Hf": 0.03, "B": 0.0, "Ag": 0.58}, "lowest_empty_state_shares": {"Si": 0.03, "O": 0.39, "Hf": 0.04, "B": 0.01, "Ag": 0.54}, "threshold_shift_V": -0.565, "largest_force_left_eV_per_angstrom": 0.109, "dopants": {"Ag": {"effective_coordination_number": 3.05, "oxygen_bond_angstrom": 2.29, "share_of_its_oxygens_on_Si": 0.44, "share_of_its_oxygens_on_Hf": 0.61}, "B": {"effective_coordination_number": 2.97, "oxygen_bond_angstrom": 1.38, "share_of_its_oxygens_on_Si": 0.0, "share_of_its_oxygens_on_Hf": 1.0}}, "Si_O_Si_bridges": 46, "oxygens_on_one_Si": 5, "O_O_bonds": 0}, "structure_from_the_learned_potentials": {"cell_angstrom": [10.5, 10.5, 29.0], "elements": "Si O O O O Si O Si O O O O O O O O Si O O O O Si Si O Si Si Si Si O O O O O O O O O Si O O O Si Si O O O Si O Si Si Si Si O O Si O O O O O O O Si Si O O Si Si O Si O O Hf O O O Hf O O Hf O Hf Hf Hf O O O Hf Hf Hf O O O O O O O O O O O Hf O Hf Hf O O O Hf Hf O Hf O Hf O O O O O Hf Hf O O O O O Hf O O O O Hf Hf O Hf O O O O O O O Hf Hf B Ag O O Ag Ag Ag B O Ag O O Ag O", "tags": "11111001100110100000000001110111011111111100100110011011011010110000000121211111112121121212121212212222112111111121222221222111221221112222122211111111111111", "positions_angstrom": [[2.649, 9.78, 11.084], [5.815, 3.47, 11.292], [9.965, 9.876, 12.585], [2.809, 8.181, 10.81], [3.985, 10.494, 10.519], [8.188, 0.898, 6.983], [1.486, 5.811, 5.334], [4.902, 2.966, 12.652], [2.611, 5.966, 12.175], [5.612, 6.841, 7.331], [10.018, 4.666, 8.594], [8.103, 3.43, 9.959], [7.578, 6.236, 14.527], [2.063, 1.444, 7.954], [8.838, 8.952, 10.49], [3.98, 1.221, 6.006], [5.26, 0.381, 6.576], [0.76, 6.857, 7.65], [5.217, 0.581, 8.177], [10.128, 4.132, 6.087], [8.543, 2.496, 7.31], [6.962, 6.324, 8.129], [1.515, 7.2, 6.244], [6.756, 0.891, 6.171], [4.861, 9.972, 9.285], [1.881, 6.898, 11.08], [9.376, 2.522, 10.387], [9.232, 0.827, 12.777], [9.312, 0.175, 6.009], [3.41, 3.217, 11.671], [7.58, 5.33, 11.863], [10.364, 3.454, 11.292], [3.102, 7.544, 6.457], [0.469, 7.588, 11.503], [6.426, 2.78, 13.567], [2.341, 10.05, 12.621], [6.282, 9.446, 9.915], [0.016, 3.564, 12.893], [1.43, 10.419, 10.216], [10.291, 1.729, 9.304], [6.528, 5.468, 9.478], [7.02, 1.722, 14.647], [1.259, 4.335, 6.048], [4.125, 8.691, 8.592], [1.595, 5.862, 9.875], [7.865, 5.227, 7.264], [2.407, 1.551, 6.324], [8.826, 7.454, 12.772], [8.366, 5.886, 13.162], [0.943, 5.465, 8.471], [9.067, 4.085, 7.343], [7.748, 9.153, 9.299], [8.054, 0.651, 13.865], [0.387, 9.993, 7.873], [9.652, 8.456, 11.784], [10.317, 1.942, 13.393], [1.448, 0.438, 5.628], [8.724, 1.386, 11.371], [4.298, 1.653, 13.51], [7.754, 7.709, 8.562], [9.518, 4.724, 13.459], [8.077, 10.421, 8.328], [6.956, 4.403, 10.66], [2.914, 4.425, 12.601], [0.643, 8.482, 5.691], [5.111, 9.277, 6.252], [0.287, 9.986, 6.25], [4.492, 8.036, 7.135], [2.027, 2.975, 5.59], [0.948, 0.635, 8.875], [1.867, 4.512, 7.551], [1.496, 3.999, 13.338], [8.514, 9.771, 22.127], [3.987, 0.726, 17.619], [4.633, 9.764, 23.613], [8.765, 0.828, 17.628], [10.139, 9.984, 17.041], [2.134, 1.813, 15.139], [6.051, 0.641, 15.385], [2.133, 6.082, 18.402], [6.079, 8.547, 17.827], [4.948, 7.976, 19.447], [0.679, 1.009, 23.224], [2.695, 9.599, 17.714], [7.399, 1.022, 21.844], [8.688, 6.254, 20.104], [2.898, 9.908, 15.614], [5.931, 1.017, 23.238], [7.347, 9.947, 18.555], [3.271, 6.255, 22.133], [3.376, 9.792, 19.757], [1.824, 9.757, 23.652], [6.069, 3.892, 17.941], [4.633, 6.258, 23.615], [3.517, 6.149, 19.996], [1.826, 6.254, 23.652], [10.448, 9.89, 15.146], [7.078, 6.27, 23.666], [1.828, 2.756, 23.651], [0.801, 6.598, 19.748], [4.683, 4.514, 21.65], [0.681, 8.008, 23.229], [4.679, 1.012, 21.652], [0.68, 4.507, 23.227], [9.907, 4.684, 19.548], [1.321, 4.308, 19.077], [4.636, 2.766, 23.607], [7.742, 2.613, 15.788], [1.545, 0.177, 14.291], [9.744, 7.792, 19.329], [3.915, 4.757, 17.798], [4.741, 0.934, 19.519], [6.054, 6.338, 19.534], [7.922, 2.672, 17.778], [9.926, 1.021, 21.64], [3.996, 2.777, 19.945], [9.931, 8.016, 21.645], [4.684, 8.007, 21.655], [9.884, 9.771, 23.598], [5.93, 4.517, 23.24], [8.516, 6.27, 22.133], [0.927, 5.541, 16.663], [7.401, 8.019, 21.847], [7.079, 2.768, 23.66], [7.076, 9.768, 23.657], [8.745, 9.544, 19.971], [4.971, 4.728, 19.624], [5.936, 9.75, 20.0], [2.152, 1.007, 21.836], [9.885, 6.265, 23.606], [6.515, 1.366, 18.627], [8.514, 2.771, 22.129], [3.269, 9.758, 22.134], [0.834, 8.566, 17.999], [4.13, 1.262, 15.479], [3.43, 7.718, 17.969], [9.928, 4.519, 21.644], [2.157, 8.006, 21.843], [7.401, 4.524, 21.849], [2.153, 4.506, 21.838], [8.73, 8.664, 17.598], [9.887, 2.767, 23.6], [5.932, 8.014, 23.242], [3.269, 2.759, 22.13], [4.861, 3.913, 17.21], [0.356, 0.878, 19.741], [4.608, 3.138, 16.15], [4.28, 4.364, 13.524], [7.79, 8.8, 14.621], [7.091, 6.971, 16.628], [5.983, 4.838, 14.969], [10.166, 5.234, 17.126], [9.497, 6.172, 17.853], [1.706, 3.773, 15.761], [9.625, 3.962, 17.369], [1.195, 0.542, 17.769], [2.022, 2.516, 18.221], [8.666, 3.089, 19.743]]}, "structure_after_r2SCAN": {"cell_angstrom": [10.5, 10.5, 29.0], "elements": "Si O O O O Si O Si O O O O O O O O Si O O O O Si Si O Si Si Si Si O O O O O O O O O Si O O O Si Si O O O Si O Si Si Si Si O O Si O O O O O O O Si Si O O Si Si O Si O O Hf O O O Hf O O Hf O Hf Hf Hf O O O Hf Hf Hf O O O O O O O O O O O Hf O Hf Hf O O O Hf Hf O Hf O Hf O O O O O Hf Hf O O O O O Hf O O O O Hf Hf O Hf O O O O O O O Hf Hf B Ag O O Ag Ag Ag B O Ag O O Ag O", "tags": "11111001100110100000000001110111011111111100100110011011011010110000000121211111112121121212121212212222112111111121222221222111221221112222122211111111111111", "positions_angstrom": [[2.65, 9.794, 11.082], [5.823, 3.499, 11.284], [9.935, 9.9, 12.588], [2.804, 8.198, 10.804], [3.988, 10.504, 10.518], [8.188, 0.898, 6.983], [1.486, 5.811, 5.334], [4.907, 3.019, 12.641], [2.594, 6.003, 12.175], [5.612, 6.841, 7.331], [10.018, 4.666, 8.594], [8.114, 3.454, 9.958], [7.613, 6.219, 14.549], [2.063, 1.444, 7.954], [8.826, 8.968, 10.493], [3.98, 1.221, 6.006], [5.26, 0.381, 6.576], [0.76, 6.857, 7.65], [5.217, 0.581, 8.177], [10.128, 4.132, 6.087], [8.543, 2.496, 7.31], [6.962, 6.324, 8.129], [1.515, 7.2, 6.244], [6.756, 0.891, 6.171], [4.861, 9.972, 9.285], [1.866, 6.924, 11.075], [9.385, 2.538, 10.377], [9.232, 0.869, 12.776], [9.312, 0.175, 6.009], [3.416, 3.263, 11.652], [7.581, 5.36, 11.869], [10.38, 3.47, 11.272], [3.102, 7.544, 6.457], [0.458, 7.62, 11.491], [6.429, 2.85, 13.563], [2.342, 10.06, 12.619], [6.277, 9.441, 9.911], [0.028, 3.59, 12.873], [1.43, 10.425, 10.215], [10.291, 1.735, 9.291], [6.539, 5.484, 9.479], [7.027, 1.811, 14.651], [1.259, 4.335, 6.048], [4.125, 8.691, 8.592], [1.583, 5.876, 9.876], [7.865, 5.227, 7.264], [2.407, 1.551, 6.324], [8.819, 7.476, 12.777], [8.372, 5.905, 13.171], [0.943, 5.465, 8.471], [9.067, 4.085, 7.343], [7.744, 9.153, 9.297], [8.052, 0.731, 13.865], [0.387, 9.993, 7.873], [9.638, 8.476, 11.786], [10.319, 1.978, 13.376], [1.448, 0.438, 5.628], [8.729, 1.409, 11.362], [4.309, 1.706, 13.5], [7.754, 7.709, 8.562], [9.539, 4.754, 13.436], [8.077, 10.421, 8.328], [6.97, 4.428, 10.664], [2.912, 4.462, 12.585], [0.643, 8.482, 5.691], [5.111, 9.277, 6.252], [0.287, 9.986, 6.25], [4.492, 8.036, 7.135], [2.027, 2.975, 5.59], [0.948, 0.635, 8.875], [1.867, 4.512, 7.551], [1.505, 4.024, 13.322], [8.518, 9.87, 22.118], [3.966, 0.831, 17.614], [4.637, 9.864, 23.604], [8.76, 0.928, 17.633], [10.118, 10.083, 17.026], [2.127, 1.853, 15.085], [6.059, 0.737, 15.401], [2.138, 6.155, 18.38], [6.087, 8.606, 17.822], [4.937, 8.057, 19.436], [0.683, 1.109, 23.215], [2.672, 9.7, 17.727], [7.402, 1.122, 21.835], [8.696, 6.36, 20.09], [2.927, 9.966, 15.616], [5.934, 1.116, 23.229], [7.341, 10.039, 18.55], [3.275, 6.355, 22.124], [3.368, 9.893, 19.748], [1.828, 9.857, 23.643], [6.061, 3.981, 17.931], [4.637, 6.358, 23.606], [3.513, 6.23, 19.982], [1.829, 6.354, 23.643], [10.433, 9.982, 15.137], [7.082, 6.37, 23.657], [1.832, 2.855, 23.642], [0.818, 6.695, 19.727], [4.687, 4.614, 21.641], [0.685, 8.107, 23.22], [4.683, 1.112, 21.643], [0.684, 4.607, 23.219], [9.905, 4.787, 19.536], [1.317, 4.398, 19.086], [4.64, 2.866, 23.598], [7.755, 2.7, 15.785], [1.566, 0.189, 14.301], [9.757, 7.889, 19.312], [3.915, 4.866, 17.776], [4.734, 1.031, 19.509], [6.046, 6.431, 19.57], [7.909, 2.766, 17.779], [9.93, 1.121, 21.631], [3.984, 2.874, 19.942], [9.934, 8.115, 21.636], [4.687, 8.106, 21.646], [9.887, 9.87, 23.589], [5.934, 4.617, 23.231], [8.52, 6.37, 22.124], [0.943, 5.581, 16.643], [7.405, 8.118, 21.838], [7.083, 2.868, 23.651], [7.08, 9.868, 23.648], [8.736, 9.643, 19.964], [4.977, 4.825, 19.621], [5.917, 9.839, 19.978], [2.156, 1.107, 21.827], [9.888, 6.365, 23.597], [6.503, 1.461, 18.622], [8.518, 2.871, 22.12], [3.273, 9.858, 22.126], [0.82, 8.696, 18.003], [4.136, 1.338, 15.474], [3.406, 7.815, 17.971], [9.932, 4.618, 21.635], [2.16, 8.105, 21.834], [7.405, 4.624, 21.84], [2.156, 4.606, 21.829], [8.717, 8.762, 17.588], [9.89, 2.866, 23.591], [5.936, 8.114, 23.233], [3.273, 2.858, 22.121], [4.853, 4.007, 17.2], [0.303, 1.006, 19.703], [4.596, 3.216, 16.15], [4.282, 4.421, 13.499], [7.822, 8.945, 14.591], [7.03, 7.15, 16.498], [5.951, 4.906, 14.978], [10.17, 5.324, 17.114], [9.536, 6.289, 17.831], [1.667, 3.783, 15.76], [9.6, 4.067, 17.376], [1.174, 0.648, 17.734], [2.053, 2.606, 18.247], [8.644, 3.192, 19.74]]}, "run_times": ["melt and quench of 2 cells with the learned potential PET-MAD, 64 runs (158 atoms): 3,214 to 6,331 s each on 4 vCPUs (AMD EPYC, Intel Xeon).", "r²SCAN relaxation, 126 runs (158 atoms): 135 to 856 s each on 16 vCPUs (AMD EPYC, Intel Xeon).", "HSE06 single point, 4 runs (158 atoms): 378 to 540 s each on 16 vCPUs (AMD EPYC)."]}